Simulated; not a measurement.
{"material": "amorphous Si₄₁N₃₀H₂₉ at 2.366 g/cm³", "family": "covalent amorphous films", "design": {"base": "Si", "second": "N", "second_percent": 30, "third": "H", "third_percent": 29, "fourth": null, "fourth_percent": 0, "packing": 94}, "nominal_atomic_percent": {"H": 29.0, "N": 30.0, "Si": 41.0}, "method": "One cell of this glass, which learned potentials quenched from the melt and DFT then relaxed. One cell's values scatter about the glass's. Springs hindered gas molecules from forming while it was hot, and where there is Si they also hinder any O from bonding to C or H. The density is an input. So fast a quench leaves far more dangling bonds than a real film has, and the composition may really crystallise or unmix. VASP then calculated the cells in r²SCAN+rVV10 at one k-point, without spin. A cell counts as relaxed if no force is over 0.15 eV/Å. A learned potential proposes how the ions follow a strain or a field, and directions in which it slides are pinned. That can leave one cell's modulus a fifth too high. The moduli are Voigt's averages, an upper bound. Neighbours are counted within 0.4 Å of the sum of their covalent radii but not across four-membered rings, and their means are over the atoms other than hydrogen. The mean bond length averages each kind of bond's median, and leaves out bonds to hydrogen. The formation energy is from the elements' crystals and molecules, whose runs had their own cutoff and k-meshes, with no correction. The electrons' responses are plain r²SCAN's. The spectrum is of independent electrons on a finer mesh, with the empty bands raised by HSE06's shift. The index is at 633 nm, from ε∞ in a finite field, with that spectrum's dispersion. A defect's absorption can pull a cell's index below √ε∞.", "check_against_measurements": {"summary": "Against measurements on deposited films, at their measured densities, this method's mean error, and its root-mean-square error in a change, were: Young's modulus 15% high and 31% (9 cases, and 4 with no value); index 31% high and 76% (10 cases, and 7 with no value); dielectric constant κ 4% low and 23% (13 cases, and 1 with no value). Over amorphous materials of all sorts, they were 1% high and 2% for 50 bond lengths, and 1% high and 13% for 53 coordination numbers. The index did no better than predicting no change. No formation energy or thermal conductivity was compared.", "properties": {"Young's modulus": {"bar": "missed, with an error in a change of 31%, against a bar of 22% and 143% for predicting no change", "least_change_taken_as_resolved": "37%"}, "dielectric constant κ": {"bar": "missed, with an error in a change of 23%, against a bar of 15% and 40% for predicting no change", "least_change_taken_as_resolved": "27%"}, "mean bond length": {"bar": "missed, with an error in a change of 2.7% among films, against a bar of 2% and 22% for predicting no change", "least_change_taken_as_resolved": "4%"}, "mean coordination number": {"bar": "missed, with an error in a change of 13% (15% among films), against a bar of 10% and 69% for predicting no change", "least_change_taken_as_resolved": "17%"}}, "failed": {"refractive index": "an error in a change of 76%, against a bar of 3.5% and 18% for predicting no change"}}, "atoms_in_the_cell": {"H": 36, "N": 38, "Si": 51}, "density_g_per_cm3": 2.366, "youngs_modulus_gpa": 118.919, "mean_coordination": 3.573, "mean_bond_length_angstrom": 1.875, "formation_energy_ev_per_atom": -0.499, "pressure_gpa": 1.842, "bulk_modulus_gpa": 84.797, "shear_modulus_gpa": 46.956, "failures": [], "structure_from_the_learned_potential": {"cubic_cell_side_angstrom": 11.198, "positions_angstrom": {"H": [[9.125, 5.62, 11.108], [3.274, 7.954, 5.654], [2.632, 9.733, 3.581], [0.313, 10.077, 10.193], [0.255, 5.562, 1.646], [2.709, 7.337, 1.49], [8.676, 9.595, 9.689], [10.904, 6.11, 6.119], [4.183, 8.197, 1.007], [9.153, 10.749, 4.674], [2.45, 0.919, 7.04], [5.245, 0.987, 10.806], [1.635, 0.702, 9.329], [7.597, 10.33, 2.998], [4.52, 7.751, 3.932], [3.662, 1.988, 9.466], [3.901, 2.21, 6.593], [2.281, 6.582, 9.793], [1.465, 8.294, 0.115], [1.22, 5.833, 6.976], [0.278, 2.316, 8.715], [8.723, 5.884, 8.732], [5.476, 5.8, 4.085], [9.838, 2.717, 6.639], [8.616, 0.945, 6.619], [10.027, 8.407, 10.702], [9.593, 7.46, 7.93], [5.643, 9.346, 8.071], [5.361, 2.795, 0.565], [2.546, 6.27, 2.766], [0.305, 7.872, 9.219], [5.563, 2.826, 7.81], [10.085, 4.872, 7.006], [6.368, 7.751, 2.729], [0.17, 4.539, 8.644], [0.583, 5.117, 10.931]], "N": [[9.347, 1.136, 2.465], [1.458, 3.155, 1.855], [4.093, 5.039, 10.816], [1.126, 3.325, 6.433], [8.256, 2.622, 4.583], [6.352, 1.348, 2.572], [9.258, 9.748, 7.074], [6.007, 7.092, 9.563], [10.729, 2.117, 11.16], [5.527, 3.196, 4.655], [0.924, 4.937, 4.062], [6.644, 4.362, 9.674], [2.617, 2.474, 4.225], [2.817, 4.508, 8.314], [7.698, 4.14, 7.041], [9.032, 10.773, 0.333], [7.778, 8.026, 0.587], [8.708, 4.782, 0.293], [8.306, 6.109, 2.617], [9.977, 3.809, 2.697], [9.326, 0.733, 9.112], [5.337, 5.435, 7.477], [2.965, 6.439, 1.863], [7.149, 7.721, 6.974], [3.663, 1.227, 2.078], [3.422, 4.703, 5.451], [7.787, 2.121, 11.116], [11.161, 0.599, 7.016], [7.91, 9.056, 9.294], [5.7, 9.657, 10.878], [1.276, 4.432, 10.655], [9.258, 3.479, 9.189], [5.873, 5.998, 0.97], [7.226, 3.601, 2.234], [11.059, 1.857, 4.508], [4.71, 0.606, 4.676], [5.174, 9.967, 2.657], [4.049, 4.19, 2.563]], "Si": [[8.601, 4.556, 1.955], [4.613, 9.584, 1.028], [4.968, 0.446, 2.973], [5.71, 5.621, 10.464], [5.714, 7.123, 7.795], [1.253, 0.978, 3.872], [11.0, 6.214, 4.68], [0.388, 4.384, 2.516], [8.48, 8.412, 7.832], [8.102, 0.551, 10.358], [3.517, 7.685, 7.101], [3.0, 0.076, 0.877], [6.618, 2.367, 1.178], [8.057, 4.155, 5.401], [0.884, 10.983, 1.834], [6.822, 2.645, 3.601], [5.904, 11.144, 9.979], [1.113, 8.849, 9.987], [4.639, 4.61, 4.169], [2.003, 10.164, 4.905], [1.504, 10.973, 7.063], [2.552, 1.413, 10.259], [9.257, 9.002, 0.616], [9.527, 0.185, 7.49], [9.401, 9.277, 5.421], [7.088, 6.948, 1.739], [10.236, 0.781, 0.977], [2.655, 5.153, 9.919], [1.125, 2.87, 0.146], [0.229, 8.506, 4.552], [9.043, 4.657, 7.993], [8.623, 6.169, 4.31], [2.694, 9.427, 8.423], [6.777, 8.399, 10.402], [4.218, 2.135, 5.18], [4.22, 5.432, 1.315], [3.019, 2.782, 2.507], [9.003, 10.747, 3.044], [4.372, 10.374, 5.634], [11.108, 2.131, 6.207], [6.255, 4.102, 7.994], [4.743, 10.527, 8.01], [5.406, 8.919, 4.114], [8.061, 3.666, 10.382], [10.658, 9.218, 2.478], [10.262, 2.145, 9.498], [7.413, 7.974, 5.235], [1.223, 4.526, 7.659], [1.928, 3.928, 5.039], [9.689, 2.365, 3.586], [3.673, 5.405, 7.075]]}}, "structure_relaxed_by_dft": {"cubic_cell_side_angstrom": 11.198, "positions_angstrom": {"H": [[9.311, 5.607, 11.118], [3.635, 8.048, 5.751], [2.587, 9.585, 3.522], [0.343, 10.202, 10.089], [0.26, 5.536, 1.716], [2.598, 7.263, 1.429], [8.833, 9.396, 9.769], [10.869, 6.1, 6.296], [4.166, 8.207, 1.08], [7.391, 0.187, 4.339], [2.439, 0.876, 6.789], [5.28, 0.943, 10.882], [1.898, 0.859, 9.194], [7.898, 9.907, 2.591], [4.465, 7.832, 3.899], [3.794, 2.228, 9.819], [4.161, 2.339, 6.66], [2.174, 6.565, 9.919], [1.486, 8.356, 11.187], [1.459, 5.758, 6.726], [0.345, 2.31, 8.809], [8.684, 5.809, 8.411], [5.445, 5.954, 4.019], [9.906, 2.675, 6.569], [8.65, 1.037, 6.574], [10.029, 8.526, 10.741], [9.625, 7.521, 7.95], [5.74, 9.449, 8.029], [5.319, 2.868, 0.425], [2.517, 6.284, 2.765], [0.372, 8.011, 9.044], [5.314, 2.836, 8.154], [9.918, 4.604, 6.782], [6.419, 7.769, 2.802], [0.124, 4.828, 8.492], [0.543, 5.03, 10.921]], "N": [[9.291, 0.975, 2.624], [1.468, 3.137, 1.94], [4.103, 5.095, 10.833], [1.191, 3.296, 6.463], [8.213, 2.624, 4.532], [6.266, 1.408, 2.429], [9.161, 9.81, 6.946], [6.069, 7.114, 9.609], [10.716, 2.017, 0.045], [5.768, 3.397, 4.683], [0.872, 4.914, 4.175], [6.701, 4.409, 9.755], [2.87, 2.665, 4.329], [2.805, 4.585, 8.349], [7.529, 3.816, 7.112], [9.002, 10.77, 0.323], [7.826, 8.022, 0.635], [8.822, 4.808, 0.304], [8.287, 6.051, 2.7], [9.99, 3.737, 2.72], [9.335, 0.736, 9.074], [5.366, 5.427, 7.561], [2.966, 6.434, 1.871], [7.172, 7.745, 6.995], [3.601, 1.204, 2.123], [3.491, 4.851, 5.493], [7.794, 2.122, 11.04], [11.186, 0.583, 7.043], [7.977, 9.073, 9.315], [5.741, 9.657, 10.912], [1.246, 4.342, 10.66], [9.325, 3.486, 9.186], [5.891, 6.033, 1.008], [7.27, 3.586, 2.099], [11.095, 1.77, 4.496], [4.834, 0.738, 4.667], [5.183, 9.997, 2.682], [4.105, 4.194, 2.576]], "Si": [[8.659, 4.553, 1.959], [4.632, 9.587, 1.055], [4.955, 0.476, 2.962], [5.742, 5.662, 10.51], [5.796, 7.118, 7.862], [1.04, 0.633, 3.789], [10.882, 6.164, 4.831], [0.392, 4.363, 2.605], [8.512, 8.48, 7.808], [8.138, 0.514, 10.325], [3.626, 7.763, 7.213], [2.952, 0.05, 0.916], [6.57, 2.406, 1.033], [7.517, 3.959, 5.421], [0.817, 10.727, 1.753], [6.883, 2.625, 3.44], [5.943, 11.134, 10.008], [1.145, 8.966, 9.884], [4.658, 4.722, 4.16], [1.971, 9.96, 4.881], [1.502, 10.905, 6.905], [2.64, 1.452, 10.33], [9.298, 9.041, 0.748], [9.52, 0.21, 7.432], [9.325, 9.394, 5.215], [7.125, 6.958, 1.797], [10.157, 0.653, 1.099], [2.622, 5.153, 9.979], [1.105, 2.8, 0.239], [0.102, 8.416, 4.464], [8.956, 4.474, 7.859], [8.449, 6.017, 4.449], [2.775, 9.569, 8.394], [6.858, 8.414, 10.44], [4.347, 2.249, 5.219], [4.242, 5.452, 1.342], [3.026, 2.772, 2.601], [8.521, 10.852, 3.542], [4.355, 10.501, 5.593], [11.189, 2.088, 6.199], [6.166, 4.034, 8.149], [4.828, 10.626, 7.982], [5.388, 8.963, 4.149], [8.146, 3.702, 10.392], [11.134, 8.638, 2.159], [10.292, 2.113, 9.544], [7.376, 7.968, 5.232], [1.254, 4.57, 7.609], [2.012, 3.99, 5.102], [9.68, 2.306, 3.626], [3.695, 5.487, 7.133]]}}, "run_times": ["melt and quenches on learned NEPs in LAMMPS, and an anneal on PET-MAD-S 1.6, 6 runs (125 to 126 atoms): 5,093 to 6,579 s each on 4 vCPUs (AMD EPYC).", "r²SCAN+rVV10 relaxation in VASP, 6 runs (125 to 126 atoms): 405 to 4,115 s each on 16 vCPUs (AMD EPYC).", "r²SCAN response to a field in VASP, 4 runs (125 to 126 atoms): 969 to 1,302 s each on 16 vCPUs (AMD EPYC, Intel Xeon).", "r²SCAN+rVV10 force constants in VASP, 4 runs (125 to 126 atoms): 725 to 873 s each on 16 vCPUs (AMD EPYC, Intel Xeon).", "r²SCAN+rVV10 elastic constants in VASP, 6 runs (125 to 126 atoms): 729 to 1,375 s each on 16 vCPUs (AMD EPYC, Intel Xeon).", "HSE06 levels in VASP, 4 runs (125 to 126 atoms): 118 to 181 s each on 16 vCPUs (AMD EPYC, Intel Xeon).", "r²SCAN optical spectrum in VASP, 4 runs (125 to 126 atoms): 487 to 755 s each on 16 vCPUs (AMD EPYC)."]}